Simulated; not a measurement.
{"material": "amorphous Si₀.₆Lu₀.₄O₁.₈ on 4H-SiC", "family": "amorphous insulators on GaN and silicon carbide", "design": {"channel": "4H-SiC", "host": "Si", "guest": "Lu", "share": 0.4, "nitrogen": 0}, "what": "one periodic stack of amorphous Si₀.₆Lu₀.₄O₁.₈ and 4H-SiC(0001), with two interfaces", "formula": "Lu14C120H24O75Si141", "method": "Quenched from the melt with the learned potential PET-MAD, and partly relaxed in r²SCAN with the channel's inner planes held. The barriers use this stack's line-up, HSE06 edges for the channel, and dielectric-dependent PBE0 edges for the vibrating glass. The channel is two mirrored halves, whose backs are capped with hydrogen and face each other across a gap.", "check_against_measurements": {"summary": "Barriers for holes were compared with 18 photoemission values from three groups, mostly of simple oxides on GaN. A change of insulator within one group's values was 0.63 eV off, against 1.03 eV for predicting no change, but among the metal oxides alone it was hardly better than predicting no change. Barriers for electrons failed the same check (1.6 eV off, no better than no change), and oxynitrides, the interface's own dipole and the other properties are unchecked.", "properties": {"barrier for holes": {"bar": "missed, with an error in a change of 0.63 eV, where 0.5 was allowed and predicting no change gives 1.03", "least_change_taken_as_resolved": "0.65 eV"}}, "failed": {"barrier for electrons": "an error in a change of 1.63 eV, against a bar of 0.50 and 1.60 for predicting no change"}}, "caveats": ["The hybrid's gaps of these glasses can miss those of real films by about 2 eV either way. Silica's is 9.9 eV against a measured 8.9 (Afanas'ev and Stesmans, 2000), and MgO's barriers on GaN are 2.3 eV for holes and 0.1 for electrons, against a measured 1.2 and 2.8 (Supardan and colleagues, 2019)."], "caution": "Some of these results are doubtful; see the notes after them.", "against_photoemission": "This very pair wasn't compared. In the check's SiO₂ on 4H-SiC, the insulator's conduction edge over the channel's valence edge is 0.13 eV above one group's measured value, and the barrier for holes is 0.88 eV above one group's measured value. This design may miss by another amount.", "quench_ps": 13.8, "barriers_ev": {"electrons": 1.806, "holes": 2.589}, "r2scan_gap_at_one_k_point_ev": 2.18, "largest_force_left_ev_angstrom": 0.034, "structure_from_learned_potential": {"lattice_angstrom": [[9.228, 5.328, 0.0], [-9.228, 5.328, 0.0], [0.0, 0.0, 44.877]], "sites_fractional": [["Si", 0.0007, 0.4981, 0.6097], ["Si", 0.1465, 0.8219, 0.6111], ["Si", 0.9986, 0.0043, 0.6092], ["Si", 0.1632, 0.336, 0.6083], ["Si", 0.3284, 0.6818, 0.611], ["Si", 0.3265, 0.1691, 0.6116], ["Si", 0.4992, 0.5038, 0.6111], ["Si", 0.6577, 0.8279, 0.6112], ["Si", 0.5, 0.0059, 0.6103], ["Si", 0.6687, 0.3391, 0.6116], ["Si", 0.8265, 0.6688, 0.6072], ["Si", 0.8344, 0.1675, 0.6111], ["C", 0.1612, 0.6675, 0.5954], ["C", 0.3247, 0.9972, 0.5997], ["C", 0.1655, 0.1702, 0.595], ["C", 0.3317, 0.5087, 0.5987], ["C", 0.4987, 0.8388, 0.5964], ["C", 0.4973, 0.3341, 0.5983], ["C", 0.6599, 0.6667, 0.5951], ["C", 0.8269, 0.9966, 0.5976], ["C", 0.6669, 0.1709, 0.5975], ["C", 0.8336, 0.5024, 0.5965], ["C", 0.9944, 0.8368, 0.5952], ["C", 0.9966, 0.3314, 0.5951], ["Si", 0.1659, 0.6669, 0.5541], ["Si", 0.3312, 0.9991, 0.5554], ["Si", 0.1667, 0.1672, 0.5538], ["Si", 0.3333, 0.5023, 0.5551], ["Si", 0.5, 0.8342, 0.5544], ["Si", 0.4995, 0.3334, 0.5551], ["Si", 0.6653, 0.6668, 0.5538], ["Si", 0.8318, 0.999, 0.5549], ["Si", 0.667, 0.1676, 0.5549], ["Si", 0.8333, 0.4998, 0.5544], ["Si", 0.9996, 0.8342, 0.5538], ["Si", 0.9991, 0.3326, 0.5539], ["C", 0.1667, 0.5, 0.5406], ["C", 0.3333, 0.8333, 0.5406], ["C", 0.1667, 1.0, 0.5406], ["C", 0.3333, 0.3333, 0.5406], ["C", 0.5, 0.6667, 0.5406], ["C", 0.5, 0.1667, 0.5406], ["C", 0.6667, 0.5, 0.5406], ["C", 0.8333, 0.8333, 0.5406], ["C", 0.6667, 1.0, 0.5406], ["C", 0.8333, 0.3333, 0.5406], ["C", 0.0, 0.6667, 0.5406], ["C", 0.0, 0.1667, 0.5406], ["Si", 0.1667, 0.5, 0.4984], ["Si", 0.3333, 0.8333, 0.4984], ["Si", 0.1667, 1.0, 0.4984], ["Si", 0.3333, 0.3333, 0.4984], ["Si", 0.5, 0.6667, 0.4984], ["Si", 0.5, 0.1667, 0.4984], ["Si", 0.6667, 0.5, 0.4984], ["Si", 0.8333, 0.8333, 0.4984], ["Si", 0.6667, 1.0, 0.4984], ["Si", 0.8333, 0.3333, 0.4984], ["Si", 0.0, 0.6667, 0.4984], ["Si", 0.0, 0.1667, 0.4984], ["C", 0.1667, 0.6667, 0.4844], ["C", 0.3333, 0.0, 0.4844], ["C", 0.1667, 0.1667, 0.4844], ["C", 0.3333, 0.5, 0.4844], ["C", 0.5, 0.8333, 0.4844], ["C", 0.5, 0.3333, 0.4844], ["C", 0.6667, 0.6667, 0.4844], ["C", 0.8333, 0.0, 0.4844], ["C", 0.6667, 0.1667, 0.4844], ["C", 0.8333, 0.5, 0.4844], ["C", 0.0, 0.8333, 0.4844], ["C", 0.0, 0.3333, 0.4844], ["Si", 0.1667, 0.6667, 0.4423], ["Si", 0.3333, 0.0, 0.4423], ["Si", 0.1667, 0.1667, 0.4423], ["Si", 0.3333, 0.5, 0.4423], ["Si", 0.5, 0.8333, 0.4423], ["Si", 0.5, 0.3333, 0.4423], ["Si", 0.6667, 0.6667, 0.4423], ["Si", 0.8333, 0.0, 0.4423], ["Si", 0.6667, 0.1667, 0.4423], ["Si", 0.8333, 0.5, 0.4423], ["Si", 0.0, 0.8333, 0.4423], ["Si", 0.0, 0.3333, 0.4423], ["C", 1.0, 0.5, 0.4284], ["C", 0.1667, 0.8333, 0.4284], ["C", 0.0, 0.0, 0.4284], ["C", 0.1667, 0.3333, 0.4284], ["C", 0.3333, 0.6667, 0.4284], ["C", 0.3333, 0.1667, 0.4284], ["C", 0.5, 0.5, 0.4284], ["C", 0.6667, 0.8333, 0.4284], ["C", 0.5, 1.0, 0.4284], ["C", 0.6667, 0.3333, 0.4284], ["C", 0.8333, 0.6667, 0.4284], ["C", 0.8333, 0.1667, 0.4284], ["Si", 1.0, 0.5, 0.3862], ["Si", 0.1667, 0.8333, 0.3862], ["Si", 0.0, 0.0, 0.3862], ["Si", 0.1667, 0.3333, 0.3862], ["Si", 0.3333, 0.6667, 0.3862], ["Si", 0.3333, 0.1667, 0.3862], ["Si", 0.5, 0.5, 0.3862], ["Si", 0.6667, 0.8333, 0.3862], ["Si", 0.5, 1.0, 0.3862], ["Si", 0.6667, 0.3333, 0.3862], ["Si", 0.8333, 0.6667, 0.3862], ["Si", 0.8333, 0.1667, 0.3862], ["C", 0.1667, 0.6667, 0.3722], ["C", 0.3333, 0.0, 0.3722], ["C", 0.1667, 0.1667, 0.3722], ["C", 0.3333, 0.5, 0.3722], ["C", 0.5, 0.8333, 0.3722], ["C", 0.5, 0.3333, 0.3722], ["C", 0.6667, 0.6667, 0.3722], ["C", 0.8333, 0.0, 0.3722], ["C", 0.6667, 0.1667, 0.3722], ["C", 0.8333, 0.5, 0.3722], ["C", 0.0, 0.8333, 0.3722], ["C", 0.0, 0.3333, 0.3722], ["H", 0.1667, 0.6667, 0.3483], ["H", 0.3333, 0.0, 0.3483], ["H", 0.1667, 0.1667, 0.3483], ["H", 0.3333, 0.5, 0.3483], ["H", 0.5, 0.8333, 0.3483], ["H", 0.5, 0.3333, 0.3483], ["H", 0.6667, 0.6667, 0.3483], ["H", 0.8333, 0.0, 0.3483], ["H", 0.6667, 0.1667, 0.3483], ["H", 0.8333, 0.5, 0.3483], ["H", 0.0, 0.8333, 0.3483], ["H", 0.0, 0.3333, 0.3483], ["Si", 0.0028, 0.4994, 0.0023], ["Si", 0.1696, 0.8333, 0.0019], ["Si", 0.0106, 0.0015, 0.9969], ["Si", 0.1672, 0.3364, 0.0002], ["Si", 0.3338, 0.6669, 0.9999], ["Si", 0.338, 0.1694, 0.0021], ["Si", 0.4983, 0.5004, 0.9999], ["Si", 0.6723, 0.8351, 0.9967], ["Si", 0.5004, 0.0024, 0.9985], ["Si", 0.6715, 0.3368, 0.0004], ["Si", 0.836, 0.6656, 0.9999], ["Si", 0.8372, 0.1675, 0.9982], ["C", 0.1693, 0.6677, 0.015], ["C", 0.3362, 0.0011, 0.0152], ["C", 0.1689, 0.1694, 0.0133], ["C", 0.3342, 0.5015, 0.0145], ["C", 0.5032, 0.835, 0.0118], ["C", 0.5041, 0.3364, 0.014], ["C", 0.6682, 0.667, 0.0128], ["C", 0.8403, 0.0004, 0.0115], ["C", 0.6685, 0.1673, 0.0128], ["C", 0.8366, 0.5013, 0.0147], ["C", 0.0011, 0.8337, 0.0135], ["C", 0.0006, 0.3322, 0.015], ["Si", 0.1674, 0.667, 0.0567], ["Si", 0.3343, 0.0001, 0.0566], ["Si", 0.166, 0.1668, 0.0559], ["Si", 0.3334, 0.5004, 0.0563], ["Si", 0.5008, 0.8338, 0.0551], ["Si", 0.5008, 0.334, 0.0563], ["Si", 0.6669, 0.6671, 0.0555], ["Si", 0.8351, 0.9999, 0.0548], ["Si", 0.6669, 0.1665, 0.0555], ["Si", 0.8338, 0.5002, 0.0566], ["Si", 0.9996, 0.8337, 0.0559], ["Si", 0.9998, 0.3325, 0.0564], ["C", 0.1667, 0.5, 0.07], ["C", 0.3333, 0.8333, 0.07], ["C", 0.1667, 1.0, 0.07], ["C", 0.3333, 0.3333, 0.07], ["C", 0.5, 0.6667, 0.07], ["C", 0.5, 0.1667, 0.07], ["C", 0.6667, 0.5, 0.07], ["C", 0.8333, 0.8333, 0.07], ["C", 0.6667, 1.0, 0.07], ["C", 0.8333, 0.3333, 0.07], ["C", 0.0, 0.6667, 0.07], ["C", 0.0, 0.1667, 0.07], ["Si", 0.1667, 0.5, 0.1122], ["Si", 0.3333, 0.8333, 0.1122], ["Si", 0.1667, 1.0, 0.1122], ["Si", 0.3333, 0.3333, 0.1122], ["Si", 0.5, 0.6667, 0.1122], ["Si", 0.5, 0.1667, 0.1122], ["Si", 0.6667, 0.5, 0.1122], ["Si", 0.8333, 0.8333, 0.1122], ["Si", 0.6667, 1.0, 0.1122], ["Si", 0.8333, 0.3333, 0.1122], ["Si", 0.0, 0.6667, 0.1122], ["Si", 0.0, 0.1667, 0.1122], ["C", 0.1667, 0.6667, 0.1263], ["C", 0.3333, 0.0, 0.1263], ["C", 0.1667, 0.1667, 0.1263], ["C", 0.3333, 0.5, 0.1263], ["C", 0.5, 0.8333, 0.1263], ["C", 0.5, 0.3333, 0.1263], ["C", 0.6667, 0.6667, 0.1263], ["C", 0.8333, 0.0, 0.1263], ["C", 0.6667, 0.1667, 0.1263], ["C", 0.8333, 0.5, 0.1263], ["C", 0.0, 0.8333, 0.1263], ["C", 0.0, 0.3333, 0.1263], ["Si", 0.1667, 0.6667, 0.1683], ["Si", 0.3333, 0.0, 0.1683], ["Si", 0.1667, 0.1667, 0.1683], ["Si", 0.3333, 0.5, 0.1683], ["Si", 0.5, 0.8333, 0.1683], ["Si", 0.5, 0.3333, 0.1683], ["Si", 0.6667, 0.6667, 0.1683], ["Si", 0.8333, 0.0, 0.1683], ["Si", 0.6667, 0.1667, 0.1683], ["Si", 0.8333, 0.5, 0.1683], ["Si", 0.0, 0.8333, 0.1683], ["Si", 0.0, 0.3333, 0.1683], ["C", 1.0, 0.5, 0.1822], ["C", 0.1667, 0.8333, 0.1822], ["C", 0.0, 0.0, 0.1822], ["C", 0.1667, 0.3333, 0.1822], ["C", 0.3333, 0.6667, 0.1822], ["C", 0.3333, 0.1667, 0.1822], ["C", 0.5, 0.5, 0.1822], ["C", 0.6667, 0.8333, 0.1822], ["C", 0.5, 1.0, 0.1822], ["C", 0.6667, 0.3333, 0.1822], ["C", 0.8333, 0.6667, 0.1822], ["C", 0.8333, 0.1667, 0.1822], ["Si", 1.0, 0.5, 0.2244], ["Si", 0.1667, 0.8333, 0.2244], ["Si", 0.0, 0.0, 0.2244], ["Si", 0.1667, 0.3333, 0.2244], ["Si", 0.3333, 0.6667, 0.2244], ["Si", 0.3333, 0.1667, 0.2244], ["Si", 0.5, 0.5, 0.2244], ["Si", 0.6667, 0.8333, 0.2244], ["Si", 0.5, 1.0, 0.2244], ["Si", 0.6667, 0.3333, 0.2244], ["Si", 0.8333, 0.6667, 0.2244], ["Si", 0.8333, 0.1667, 0.2244], ["C", 0.1667, 0.6667, 0.2385], ["C", 0.3333, 0.0, 0.2385], ["C", 0.1667, 0.1667, 0.2385], ["C", 0.3333, 0.5, 0.2385], ["C", 0.5, 0.8333, 0.2385], ["C", 0.5, 0.3333, 0.2385], ["C", 0.6667, 0.6667, 0.2385], ["C", 0.8333, 0.0, 0.2385], ["C", 0.6667, 0.1667, 0.2385], ["C", 0.8333, 0.5, 0.2385], ["C", 0.0, 0.8333, 0.2385], ["C", 0.0, 0.3333, 0.2385], ["H", 0.1667, 0.6667, 0.2623], ["H", 0.3333, 0.0, 0.2623], ["H", 0.1667, 0.1667, 0.2623], ["H", 0.3333, 0.5, 0.2623], ["H", 0.5, 0.8333, 0.2623], ["H", 0.5, 0.3333, 0.2623], ["H", 0.6667, 0.6667, 0.2623], ["H", 0.8333, 0.0, 0.2623], ["H", 0.6667, 0.1667, 0.2623], ["H", 0.8333, 0.5, 0.2623], ["H", 0.0, 0.8333, 0.2623], ["H", 0.0, 0.3333, 0.2623], ["O", 0.8472, 0.5242, 0.8025], ["Si", 0.1788, 0.813, 0.8469], ["O", 0.8477, 0.1662, 0.647], ["Si", 0.5474, 0.6497, 0.6709], ["O", 0.4783, 0.4286, 0.8475], ["Lu", 0.0292, 0.3747, 0.6803], ["O", 0.5865, 0.1707, 0.9136], ["O", 0.0385, 0.7718, 0.7811], ["O", 0.6003, 0.48, 0.7843], ["O", 0.7378, 0.7589, 0.8657], ["O", 0.5079, 0.0106, 0.6477], ["O", 0.5709, 0.2278, 0.7474], ["Si", 0.2805, 0.956, 0.7208], ["O", 0.5885, 0.1243, 0.8089], ["O", 0.3009, 0.1764, 0.6482], ["O", 0.1791, 0.8494, 0.9656], ["Si", 0.4668, 0.4942, 0.772], ["Si", 0.0473, 0.43, 0.7532], ["O", 0.1837, 0.2802, 0.8407], ["O", 0.9506, 0.826, 0.6897], ["O", 0.2982, 0.004, 0.921], ["O", 0.8223, 0.9742, 0.707], ["O", 0.0552, 0.0016, 0.9602], ["O", 0.0962, 0.9013, 0.8457], ["O", 0.3336, 0.8698, 0.7409], ["O", 0.1149, 0.3261, 0.7573], ["O", 0.8614, 0.475, 0.9195], ["O", 0.0851, 0.6547, 0.8292], ["Lu", 0.9485, 0.5226, 0.8762], ["O", 0.1451, 0.5033, 0.9153], ["O", 0.5162, 0.5205, 0.6471], ["O", 0.348, 0.1354, 0.7155], ["O", 0.8795, 0.554, 0.6844], ["O", 0.2748, 0.9005, 0.6861], ["Lu", 0.7105, 0.0519, 0.6834], ["O", 0.8147, 0.6752, 0.643], ["O", 0.1783, 0.74, 0.8782], ["O", 0.1646, 0.3595, 0.9637], ["Si", 0.7366, 0.3914, 0.682], ["O", 0.8767, 0.3501, 0.7569], ["Lu", 0.0899, 0.0722, 0.8245], ["Si", 0.1584, 0.5006, 0.9507], ["O", 0.6278, 0.8025, 0.6481], ["O", 0.3805, 0.3406, 0.9102], ["O", 0.1128, 0.5696, 0.7771], ["O", 0.0207, 0.4888, 0.6449], ["Si", 0.0062, 0.8732, 0.7603], ["O", 0.4926, 0.0081, 0.9622], ["Si", 0.4296, 0.076, 0.8246], ["Si", 0.4801, 0.4852, 0.9279], ["Si", 0.209, 0.0034, 0.9511], ["O", 0.0177, 0.4991, 0.9659], ["O", 0.6789, 0.8348, 0.961], ["Si", 0.7149, 0.856, 0.8414], ["O", 0.0402, 0.0232, 0.7762], ["O", 0.4803, 0.6238, 0.9129], ["O", 0.3325, 0.1557, 0.9659], ["Lu", 0.4336, 0.7293, 0.813], ["O", 0.3345, 0.8873, 0.8272], ["O", 0.4903, 0.1304, 0.8582], ["O", 0.6443, 0.7479, 0.8118], ["O", 0.7591, 0.0481, 0.8974], ["Lu", 0.7084, 0.1143, 0.8563], ["O", 0.6859, 0.3593, 0.9639], ["O", 0.5704, 0.8728, 0.8484], ["O", 0.8421, 0.1738, 0.9627], ["O", 0.8365, 0.6486, 0.9632], ["Si", 0.4925, 0.2843, 0.727], ["O", 0.0207, 0.0271, 0.6456], ["Lu", 0.6646, 0.8435, 0.9155], ["O", 0.321, 0.1216, 0.8102], ["O", 0.1252, 0.2053, 0.6942], ["Lu", 0.3547, 0.6854, 0.7258], ["Lu", 0.6911, 0.5774, 0.8304], ["O", 0.7414, 0.4696, 0.8621], ["Si", 0.3921, 0.8722, 0.6687], ["O", 0.8506, 0.7914, 0.7436], ["Lu", 0.8158, 0.2407, 0.9212], ["Si", 0.0158, 0.6234, 0.796], ["Si", 0.8197, 0.8231, 0.7094], ["Lu", 0.5357, 0.3181, 0.8842], ["O", 0.3328, 0.5762, 0.8483], ["O", 0.4671, 0.8791, 0.9114], ["O", 0.6793, 0.3476, 0.6478], ["Si", 0.4595, 0.0145, 0.9266], ["O", 0.7932, 0.2821, 0.6931], ["O", 0.3593, 0.4739, 0.8005], ["O", 0.6459, 0.5114, 0.9205], ["O", 0.1275, 0.9389, 0.7334], ["O", 0.466, 0.637, 0.7586], ["O", 0.4984, 0.8742, 0.6944], ["Lu", 0.3255, 0.6692, 0.8925], ["Si", 0.9424, 0.708, 0.6666], ["O", 0.3244, 0.7339, 0.646], ["O", 0.0885, 0.7753, 0.6458], ["Si", 0.3314, 0.4257, 0.8369], ["O", 0.4804, 0.4911, 0.964], ["O", 0.1552, 0.3171, 0.6452], ["Si", 0.764, 0.5037, 0.9426], ["O", 0.8791, 0.3089, 0.8729], ["O", 0.8491, 0.0164, 0.8343], ["O", 0.396, 0.5969, 0.6872], ["O", 0.1187, 0.5098, 0.7202], ["Lu", 0.1687, 0.1833, 0.7403], ["O", 0.598, 0.3805, 0.7001], ["Si", 0.1539, 0.1731, 0.6607], ["O", 0.4057, 0.3632, 0.744], ["O", 0.3052, 0.6448, 0.9634], ["O", 0.6695, 0.6891, 0.6965], ["Lu", 0.7002, 0.3185, 0.7828]]}, "structure_after_r2scan": {"lattice_angstrom": [[9.228, 5.328, 0.0], [-9.228, 5.328, 0.0], [0.0, 0.0, 44.877]], "sites_fractional": [["Si", 0.001, 0.4966, 0.61], ["Si", 0.1476, 0.8205, 0.6112], ["Si", 0.9987, 0.0018, 0.6093], ["Si", 0.1637, 0.3337, 0.6084], ["Si", 0.3285, 0.6773, 0.6108], ["Si", 0.3274, 0.167, 0.6116], ["Si", 0.5, 0.5016, 0.611], ["Si", 0.6582, 0.8259, 0.6112], ["Si", 0.4992, 0.0025, 0.6107], ["Si", 0.6689, 0.3369, 0.6116], ["Si", 0.8271, 0.6669, 0.6075], ["Si", 0.8345, 0.1653, 0.6113], ["C", 0.1618, 0.6657, 0.5956], ["C", 0.3254, 0.9957, 0.5997], ["C", 0.1658, 0.1682, 0.5951], ["C", 0.332, 0.5057, 0.5986], ["C", 0.4987, 0.8364, 0.5965], ["C", 0.4978, 0.3321, 0.5982], ["C", 0.6607, 0.665, 0.5952], ["C", 0.8273, 0.995, 0.5977], ["C", 0.6663, 0.1683, 0.5978], ["C", 0.8336, 0.5007, 0.5966], ["C", 0.9948, 0.8348, 0.5953], ["C", 0.997, 0.3299, 0.5954], ["Si", 0.1658, 0.6665, 0.5542], ["Si", 0.3313, 0.9987, 0.5555], ["Si", 0.1667, 0.1668, 0.5539], ["Si", 0.3333, 0.5017, 0.5551], ["Si", 0.5, 0.8339, 0.5546], ["Si", 0.4996, 0.333, 0.5552], ["Si", 0.6654, 0.6667, 0.5539], ["Si", 0.8318, 0.9985, 0.5549], ["Si", 0.6669, 0.167, 0.5551], ["Si", 0.8335, 0.4996, 0.5546], ["Si", 0.9996, 0.8339, 0.5539], ["Si", 0.9991, 0.3324, 0.5541], ["C", 0.1667, 0.5, 0.5406], ["C", 0.3333, 0.8333, 0.5406], ["C", 0.1667, 1.0, 0.5406], ["C", 0.3333, 0.3333, 0.5406], ["C", 0.5, 0.6667, 0.5406], ["C", 0.5, 0.1667, 0.5406], ["C", 0.6667, 0.5, 0.5406], ["C", 0.8333, 0.8333, 0.5406], ["C", 0.6667, 1.0, 0.5406], ["C", 0.8333, 0.3333, 0.5406], ["C", 0.0, 0.6667, 0.5406], ["C", 0.0, 0.1667, 0.5406], ["Si", 0.1667, 0.5, 0.4984], ["Si", 0.3333, 0.8333, 0.4984], ["Si", 0.1667, 1.0, 0.4984], ["Si", 0.3333, 0.3333, 0.4984], ["Si", 0.5, 0.6667, 0.4984], ["Si", 0.5, 0.1667, 0.4984], ["Si", 0.6667, 0.5, 0.4984], ["Si", 0.8333, 0.8333, 0.4984], ["Si", 0.6667, 1.0, 0.4984], ["Si", 0.8333, 0.3333, 0.4984], ["Si", 0.0, 0.6667, 0.4984], ["Si", 0.0, 0.1667, 0.4984], ["C", 0.1667, 0.6667, 0.4844], ["C", 0.3333, 0.0, 0.4844], ["C", 0.1667, 0.1667, 0.4844], ["C", 0.3333, 0.5, 0.4844], ["C", 0.5, 0.8333, 0.4844], ["C", 0.5, 0.3333, 0.4844], ["C", 0.6667, 0.6667, 0.4844], ["C", 0.8333, 0.0, 0.4844], ["C", 0.6667, 0.1667, 0.4844], ["C", 0.8333, 0.5, 0.4844], ["C", 0.0, 0.8333, 0.4844], ["C", 0.0, 0.3333, 0.4844], ["Si", 0.1667, 0.6667, 0.4423], ["Si", 0.3333, 0.0, 0.4423], ["Si", 0.1667, 0.1667, 0.4423], ["Si", 0.3333, 0.5, 0.4423], ["Si", 0.5, 0.8333, 0.4423], ["Si", 0.5, 0.3333, 0.4423], ["Si", 0.6667, 0.6667, 0.4423], ["Si", 0.8333, 0.0, 0.4423], ["Si", 0.6667, 0.1667, 0.4423], ["Si", 0.8333, 0.5, 0.4423], ["Si", 0.0, 0.8333, 0.4423], ["Si", 0.0, 0.3333, 0.4423], ["C", 1.0, 0.5, 0.4284], ["C", 0.1667, 0.8333, 0.4284], ["C", 0.0, 0.0, 0.4284], ["C", 0.1667, 0.3333, 0.4284], ["C", 0.3333, 0.6667, 0.4284], ["C", 0.3333, 0.1667, 0.4284], ["C", 0.5, 0.5, 0.4284], ["C", 0.6667, 0.8333, 0.4284], ["C", 0.5, 1.0, 0.4284], ["C", 0.6667, 0.3333, 0.4284], ["C", 0.8333, 0.6667, 0.4284], ["C", 0.8333, 0.1667, 0.4284], ["Si", 1.0, 0.5, 0.3862], ["Si", 0.1667, 0.8333, 0.3862], ["Si", 0.0, 0.0, 0.3862], ["Si", 0.1667, 0.3333, 0.3862], ["Si", 0.3333, 0.6667, 0.3862], ["Si", 0.3333, 0.1667, 0.3862], ["Si", 0.5, 0.5, 0.3862], ["Si", 0.6667, 0.8333, 0.3862], ["Si", 0.5, 1.0, 0.3862], ["Si", 0.6667, 0.3333, 0.3862], ["Si", 0.8333, 0.6667, 0.3862], ["Si", 0.8333, 0.1667, 0.3862], ["C", 0.1667, 0.6667, 0.3722], ["C", 0.3333, 0.0, 0.3722], ["C", 0.1667, 0.1667, 0.3722], ["C", 0.3333, 0.5, 0.3722], ["C", 0.5, 0.8333, 0.3722], ["C", 0.5, 0.3333, 0.3722], ["C", 0.6667, 0.6667, 0.3722], ["C", 0.8333, 0.0, 0.3722], ["C", 0.6667, 0.1667, 0.3722], ["C", 0.8333, 0.5, 0.3722], ["C", 0.0, 0.8333, 0.3722], ["C", 0.0, 0.3333, 0.3722], ["H", 0.1667, 0.6667, 0.3483], ["H", 0.3333, 0.0, 0.3483], ["H", 0.1667, 0.1667, 0.3483], ["H", 0.3333, 0.5, 0.3483], ["H", 0.5, 0.8333, 0.3483], ["H", 0.5, 0.3333, 0.3483], ["H", 0.6667, 0.6667, 0.3483], ["H", 0.8333, 0.0, 0.3483], ["H", 0.6667, 0.1667, 0.3483], ["H", 0.8333, 0.5, 0.3483], ["H", 0.0, 0.8333, 0.3483], ["H", 0.0, 0.3333, 0.3483], ["Si", 0.004, 0.4985, 0.0025], ["Si", 0.1697, 0.832, 0.0023], ["Si", 0.0106, 0.9999, 0.9973], ["Si", 0.1679, 0.3351, 0.0006], ["Si", 0.3346, 0.6657, 0.0004], ["Si", 0.3379, 0.1676, 0.0022], ["Si", 0.499, 0.4986, 1.0], ["Si", 0.6721, 0.8338, 0.9981], ["Si", 0.5002, 0.0006, 0.9992], ["Si", 0.6722, 0.3353, 0.0007], ["Si", 0.8365, 0.6639, 0.0001], ["Si", 0.8373, 0.166, 0.9989], ["C", 0.1699, 0.667, 0.0152], ["C", 0.3363, 0.9999, 0.0155], ["C", 0.1693, 0.1684, 0.0135], ["C", 0.3355, 0.5003, 0.0146], ["C", 0.5031, 0.8339, 0.0124], ["C", 0.5044, 0.3348, 0.014], ["C", 0.6686, 0.6652, 0.0129], ["C", 0.8406, 0.9995, 0.0121], ["C", 0.6685, 0.1659, 0.0131], ["C", 0.8375, 0.5, 0.0149], ["C", 0.001, 0.832, 0.0137], ["C", 0.001, 0.331, 0.0152], ["Si", 0.1674, 0.6669, 0.0567], ["Si", 0.3343, 0.9999, 0.0566], ["Si", 0.166, 0.1667, 0.0558], ["Si", 0.3337, 0.5001, 0.0562], ["Si", 0.5005, 0.8334, 0.0553], ["Si", 0.5008, 0.3336, 0.0561], ["Si", 0.6669, 0.6665, 0.0555], ["Si", 0.8354, 0.9999, 0.055], ["Si", 0.6668, 0.1663, 0.0555], ["Si", 0.834, 0.4999, 0.0565], ["Si", 0.9993, 0.8333, 0.0559], ["Si", 0.9998, 0.3323, 0.0564], ["C", 0.1667, 0.5, 0.07], ["C", 0.3333, 0.8333, 0.07], ["C", 0.1667, 1.0, 0.07], ["C", 0.3333, 0.3333, 0.07], ["C", 0.5, 0.6667, 0.07], ["C", 0.5, 0.1667, 0.07], ["C", 0.6667, 0.5, 0.07], ["C", 0.8333, 0.8333, 0.07], ["C", 0.6667, 1.0, 0.07], ["C", 0.8333, 0.3333, 0.07], ["C", 0.0, 0.6667, 0.07], ["C", 0.0, 0.1667, 0.07], ["Si", 0.1667, 0.5, 0.1122], ["Si", 0.3333, 0.8333, 0.1122], ["Si", 0.1667, 1.0, 0.1122], ["Si", 0.3333, 0.3333, 0.1122], ["Si", 0.5, 0.6667, 0.1122], ["Si", 0.5, 0.1667, 0.1122], ["Si", 0.6667, 0.5, 0.1122], ["Si", 0.8333, 0.8333, 0.1122], ["Si", 0.6667, 1.0, 0.1122], ["Si", 0.8333, 0.3333, 0.1122], ["Si", 0.0, 0.6667, 0.1122], ["Si", 0.0, 0.1667, 0.1122], ["C", 0.1667, 0.6667, 0.1263], ["C", 0.3333, 0.0, 0.1263], ["C", 0.1667, 0.1667, 0.1263], ["C", 0.3333, 0.5, 0.1263], ["C", 0.5, 0.8333, 0.1263], ["C", 0.5, 0.3333, 0.1263], ["C", 0.6667, 0.6667, 0.1263], ["C", 0.8333, 0.0, 0.1263], ["C", 0.6667, 0.1667, 0.1263], ["C", 0.8333, 0.5, 0.1263], ["C", 0.0, 0.8333, 0.1263], ["C", 0.0, 0.3333, 0.1263], ["Si", 0.1667, 0.6667, 0.1683], ["Si", 0.3333, 0.0, 0.1683], ["Si", 0.1667, 0.1667, 0.1683], ["Si", 0.3333, 0.5, 0.1683], ["Si", 0.5, 0.8333, 0.1683], ["Si", 0.5, 0.3333, 0.1683], ["Si", 0.6667, 0.6667, 0.1683], ["Si", 0.8333, 0.0, 0.1683], ["Si", 0.6667, 0.1667, 0.1683], ["Si", 0.8333, 0.5, 0.1683], ["Si", 0.0, 0.8333, 0.1683], ["Si", 0.0, 0.3333, 0.1683], ["C", 1.0, 0.5, 0.1822], ["C", 0.1667, 0.8333, 0.1822], ["C", 0.0, 0.0, 0.1822], ["C", 0.1667, 0.3333, 0.1822], ["C", 0.3333, 0.6667, 0.1822], ["C", 0.3333, 0.1667, 0.1822], ["C", 0.5, 0.5, 0.1822], ["C", 0.6667, 0.8333, 0.1822], ["C", 0.5, 1.0, 0.1822], ["C", 0.6667, 0.3333, 0.1822], ["C", 0.8333, 0.6667, 0.1822], ["C", 0.8333, 0.1667, 0.1822], ["Si", 1.0, 0.5, 0.2244], ["Si", 0.1667, 0.8333, 0.2244], ["Si", 0.0, 0.0, 0.2244], ["Si", 0.1667, 0.3333, 0.2244], ["Si", 0.3333, 0.6667, 0.2244], ["Si", 0.3333, 0.1667, 0.2244], ["Si", 0.5, 0.5, 0.2244], ["Si", 0.6667, 0.8333, 0.2244], ["Si", 0.5, 1.0, 0.2244], ["Si", 0.6667, 0.3333, 0.2244], ["Si", 0.8333, 0.6667, 0.2244], ["Si", 0.8333, 0.1667, 0.2244], ["C", 0.1667, 0.6667, 0.2385], ["C", 0.3333, 0.0, 0.2385], ["C", 0.1667, 0.1667, 0.2385], ["C", 0.3333, 0.5, 0.2385], ["C", 0.5, 0.8333, 0.2385], ["C", 0.5, 0.3333, 0.2385], ["C", 0.6667, 0.6667, 0.2385], ["C", 0.8333, 0.0, 0.2385], ["C", 0.6667, 0.1667, 0.2385], ["C", 0.8333, 0.5, 0.2385], ["C", 0.0, 0.8333, 0.2385], ["C", 0.0, 0.3333, 0.2385], ["H", 0.1667, 0.6667, 0.2623], ["H", 0.3333, 0.0, 0.2623], ["H", 0.1667, 0.1667, 0.2623], ["H", 0.3333, 0.5, 0.2623], ["H", 0.5, 0.8333, 0.2623], ["H", 0.5, 0.3333, 0.2623], ["H", 0.6667, 0.6667, 0.2623], ["H", 0.8333, 0.0, 0.2623], ["H", 0.6667, 0.1667, 0.2623], ["H", 0.8333, 0.5, 0.2623], ["H", 0.0, 0.8333, 0.2623], ["H", 0.0, 0.3333, 0.2623], ["O", 0.8531, 0.4941, 0.8039], ["Si", 0.1886, 0.8033, 0.8465], ["O", 0.8495, 0.1638, 0.6474], ["Si", 0.5514, 0.6467, 0.6706], ["O", 0.4873, 0.4199, 0.8476], ["Lu", 0.0291, 0.3672, 0.6796], ["O", 0.5876, 0.1651, 0.915], ["O", 0.0228, 0.7486, 0.7818], ["O", 0.6109, 0.4671, 0.7829], ["O", 0.7651, 0.744, 0.8612], ["O", 0.505, 0.002, 0.6483], ["O", 0.5752, 0.2085, 0.7458], ["Si", 0.284, 0.94, 0.7218], ["O", 0.5983, 0.1033, 0.8079], ["O", 0.3031, 0.1731, 0.6484], ["O", 0.179, 0.8476, 0.966], ["Si", 0.4765, 0.482, 0.7712], ["Si", 0.0552, 0.4143, 0.7532], ["O", 0.1948, 0.2728, 0.8407], ["O", 0.9552, 0.8248, 0.6898], ["O", 0.2989, 0.9993, 0.9213], ["O", 0.8246, 0.9708, 0.7073], ["O", 0.055, 0.9992, 0.9605], ["O", 0.1121, 0.8972, 0.846], ["O", 0.3408, 0.8587, 0.7425], ["O", 0.1303, 0.318, 0.7587], ["O", 0.8682, 0.4726, 0.9199], ["O", 0.0922, 0.6474, 0.8287], ["Lu", 0.955, 0.5152, 0.8764], ["O", 0.1529, 0.5018, 0.9155], ["O", 0.5194, 0.517, 0.6471], ["O", 0.349, 0.1188, 0.7158], ["O", 0.8796, 0.5523, 0.685], ["O", 0.273, 0.8788, 0.6876], ["Lu", 0.711, 0.046, 0.6834], ["O", 0.8171, 0.6743, 0.6434], ["O", 0.1848, 0.7307, 0.8781], ["O", 0.1661, 0.3578, 0.9641], ["Si", 0.739, 0.3881, 0.6818], ["O", 0.8841, 0.3256, 0.7566], ["Lu", 0.1077, 0.0655, 0.8238], ["Si", 0.1625, 0.4996, 0.951], ["O", 0.63, 0.8003, 0.6483], ["O", 0.3875, 0.3343, 0.9102], ["O", 0.1149, 0.5556, 0.7767], ["O", 0.0191, 0.4867, 0.6453], ["Si", 0.0061, 0.8583, 0.7603], ["O", 0.4908, 0.0026, 0.9628], ["Si", 0.4447, 0.0636, 0.8248], ["Si", 0.4862, 0.4793, 0.9279], ["Si", 0.2082, 0.0003, 0.9511], ["O", 0.022, 0.4987, 0.9661], ["O", 0.6784, 0.8331, 0.9624], ["Si", 0.733, 0.8441, 0.8397], ["O", 0.0479, 0.0109, 0.7762], ["O", 0.4885, 0.6199, 0.9129], ["O", 0.3315, 0.1517, 0.966], ["Lu", 0.45, 0.7237, 0.813], ["O", 0.3476, 0.8758, 0.8281], ["O", 0.5096, 0.1221, 0.8579], ["O", 0.6579, 0.7406, 0.8099], ["O", 0.7654, 0.0438, 0.8985], ["Lu", 0.7303, 0.1059, 0.8558], ["O", 0.6902, 0.3577, 0.9642], ["O", 0.5898, 0.8589, 0.8497], ["O", 0.8422, 0.1697, 0.9633], ["O", 0.8391, 0.646, 0.9634], ["Si", 0.4951, 0.2686, 0.7267], ["O", 0.0216, 0.0238, 0.6457], ["Lu", 0.6631, 0.8424, 0.9179], ["O", 0.3376, 0.1121, 0.8108], ["O", 0.1285, 0.1979, 0.6943], ["Lu", 0.3582, 0.6732, 0.7261], ["Lu", 0.7005, 0.5614, 0.8293], ["O", 0.7462, 0.4565, 0.8627], ["Si", 0.3933, 0.8599, 0.669], ["O", 0.8516, 0.7858, 0.7433], ["Lu", 0.8177, 0.2368, 0.922], ["Si", 0.0176, 0.606, 0.796], ["Si", 0.8226, 0.8196, 0.7092], ["Lu", 0.5422, 0.3083, 0.884], ["O", 0.3433, 0.5682, 0.8478], ["O", 0.4678, 0.8727, 0.9125], ["O", 0.6802, 0.3445, 0.6478], ["Si", 0.4589, 0.0087, 0.9273], ["O", 0.7957, 0.2794, 0.6931], ["O", 0.3736, 0.4655, 0.8003], ["O", 0.6516, 0.5062, 0.9206], ["O", 0.1301, 0.918, 0.7342], ["O", 0.4742, 0.6229, 0.7574], ["O", 0.5018, 0.8663, 0.6948], ["Lu", 0.3327, 0.6613, 0.8919], ["Si", 0.9452, 0.7062, 0.6667], ["O", 0.3253, 0.7226, 0.6463], ["O", 0.0919, 0.7751, 0.6461], ["Si", 0.3423, 0.4184, 0.8364], ["O", 0.4833, 0.4876, 0.9638], ["O", 0.1573, 0.3139, 0.6455], ["Si", 0.77, 0.5013, 0.9428], ["O", 0.8905, 0.3022, 0.874], ["O", 0.8644, 0.0087, 0.8342], ["O", 0.4007, 0.5906, 0.6874], ["O", 0.1231, 0.4949, 0.7204], ["Lu", 0.1723, 0.1697, 0.7396], ["O", 0.5992, 0.3714, 0.7003], ["Si", 0.156, 0.1689, 0.6605], ["O", 0.4093, 0.3457, 0.7445], ["O", 0.3079, 0.6434, 0.9639], ["O", 0.6734, 0.6853, 0.6962], ["Lu", 0.7058, 0.2968, 0.7814]]}, "definitions": "The barrier for holes is the channel's valence edge less the insulator's, and that for electrons is the insulator's conduction edge less the channel's. By our own rule, the glass's valence edge passes over one filled level for every 20 anions, which in oxides usually puts it 0.2 to 0.7 eV under the highest, and with nitrogen can put it further. Its conduction edge passes over up to as many empty levels that are spread over fewer than ten atoms.", "notes_on_the_results": {"known_limit": "Against 12 measured cases on GaN and SiC, ten of this method's conduction edges were within about 0.8 eV, as often high as low. MgO's was about 3 eV too low, and that of an oxide of Al and Ti 1.5 eV too high. So a change in the barrier for electrons between insulators was no better than predicting none. "}, "run_times": ["r²SCAN and HSE06 on the channel's crystal (8 atoms): 8 s on 16 vCPUs (Intel Xeon).", "melt, quench and vibrations of the glass with PET-MAD, 6 runs (112 atoms): 2,171 to 2,714 s each on 4 vCPUs (AMD EPYC).", "r²SCAN relaxation of the glass in the DFT code, 6 runs (112 atoms): 118 to 541 s each on 16 vCPUs (AMD EPYC, Intel Xeon).", "levels of the glass in the DFT code, once with HSE06 and twice with dielectric-dependent PBE0, 6 runs (112 atoms): 405 to 1,145 s each on 16 vCPUs (AMD EPYC, Intel Xeon).", "melt and quench of the insulator on the channel with PET-MAD, 10 runs (278 atoms): 935 to 1,699 s each on 16 vCPUs (AMD EPYC, Intel Xeon).", "r²SCAN relaxation of the stack in the DFT code, 10 runs (374 atoms): 175 to 424 s each on 16 vCPUs (AMD EPYC, Intel Xeon)."]}